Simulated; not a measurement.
{"formula": "Pr2Pd2Cd", "space_group": "P4/mbm", "property": "electric field gradients and quadrupole couplings", "method": {"name": "r²SCAN", "program": "our DFT code", "known_error": "In our tests on 74 crystals, 83 quadrupole couplings of various elements lay typically 10% from the measured ones, and within 25% four times in five, though small ones can be far off."}, "notes": ["The gradients are for atoms at rest. Vzz is the tensor's principal value of largest size. A coupling is the size of eQVzz/h, for the isotope's tabulated quadrupole moment Q (Stone, IAEA, INDC(NDS)-0833, 2021).", "The gradient at Pd is what is left of large parts that cancel. In our repeats of gradients over 0.3 × 10²¹ V/m² that passed our other checks, our DFT code's and VASP's sizes differed by over a quarter at 3 of 36 sites of Pd and 12 of 55 of Pt.", "In our tests on five metals of lanthanides with 4f in the core, each relaxed in both codes, our DFT code's and VASP's gradients at atoms other than the lanthanide and Pt differed by up to a quarter, and small ones and their asymmetries by more.", "Any hyperfine field from the 4f moments of Pr is left out.", "The remaining notes are on the crystal's structure and ground state.", "Pr is calculated as trivalent, with its 4f electrons held in the core, so their moment and levels are left out. Its PAW file is pslibrary's, regenerated with an added f projector that was set by agreement with VASP."], "caution": "Some of these results are doubtful; see the notes after them.", "values": {"sites": {"Pr": {"Vzz_1e21_V_per_m2": null}, "Pd": {"Vzz_1e21_V_per_m2": 9.24, "asymmetry": 0.46, "Vzz_axis": "along c", "isotope": "105Pd", "quadrupole_coupling_size_MHz": 148, "highest_NQR_line_MHz": 42.6}, "Cd": {"Vzz_1e21_V_per_m2": 4.72, "asymmetry": 0.0}}}, "structure": {"cell": {"a": 7.825, "c": 3.936}, "sites": [["Pr", "4g", 0.1749, 0.6749, 0], ["Pd", "4h", 0.3733, 0.8733, 0.5], ["Cd", "2b", 0, 0, 0.5]], "relaxed_in": "r²SCAN", "starting_structure": "a calculated one from the Materials Project"}, "ground_state": {"method": "r²SCAN", "program": "our DFT code", "energy_above_hull_meV_per_atom": 0, "magnetic_order_without_4f_moments": "none"}, "notes_on_the_results": {"notes": ["In 10²¹ V/m², Vzz comes out as +3.68 (asymmetry 0.58) at Pr. That isn't given as a value, since the 4f electrons are frozen as a round shell, which leaves out their own gradient.", "By Löwdin's projections, Pd's d orbitals hold 9.38 electrons, and dxy + dx²−y² − (dxz + dyz)/2 − dz² is +0.03, with z along the axis of Vzz. These counts move charge from anions to cations, so they compare only between sites with like neighbours, and to about 0.03 electron. A positive imbalance makes Vzz more positive, but uneven p orbitals, which aren't counted, often outweigh it.", "At Cd, a coarser mesh of k-points may change the gradient by up to a quarter, or by 0.04 × 10²¹ V/m² where it is small."]}, "run_times": {"this_property": ["Our DFT code, r²SCAN single point with electric field gradients, 2 runs (10 atoms): 12 s (784 k-points) and 24 s (1,664 k-points) on 16 vCPUs (AMD EPYC).", "Our DFT code, r²SCAN single point (10 atoms, 400 k-points): 34 s on 4 vCPUs (AMD EPYC).", "Together these used 12 vCPU-minutes."]}}